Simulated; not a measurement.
{"formula": "C6H13Cl3CoN2", "space_group": "P2_1", "property": "relaxed structure and formation energy", "method": {"name": "r²SCAN+rVV10", "program": "dft", "known_error": "On molecular and organic crystals with hydrogen in our tests, none with a Hubbard U, it put 14 formation energies 0.1 eV per atom below their measured enthalpies, and made volumes 5% too small, on average. Its competing phases and elements may have used any of our builds. Put on one zero, their energies agreed within 0.13 meV per atom in nine of ten, but about one magnetic run in fifty ended in another state."}, "notes": ["The hull is built from a list of measured and predicted phases of these elements, in the same method. Most of those were relaxed by a learned potential and then loosely by DFT, which in a few left the potential's cell as it was.", "In our tests the cohesive energies of 22 transition metals missed by 0.4 eV per atom on average, and a compound carries its elements' errors in proportion.", "The formation energy leaves out zero-point energy, which matters with so much hydrogen, and in our tests those of compounds rich in N–H bonds lay 0.06 to 0.19 eV per atom below their measured enthalpies.", "The cohesive energy is relative to free atoms, and not to free molecules.", "An organic compound can lie far above the hull and still keep, since its bonds change only over high barriers.", "The groups are judged by their atoms' distances, and leave out bonds to metals.", "A label such as N1 counts that element's sites, in the structure's order.", "The formation energy is relative to N₂ molecules, H₂ molecules, ferromagnetic fcc Co (lower in r²SCAN+rVV10 than its usual form), graphite and Cl₂ molecules.", "Our list of phases has no other structure of this formula, so none was compared.", "Without a U, the gap in r²SCAN+rVV10 of a compound with moments on an open d shell can be several times too narrow.", "r²SCAN+rVV10 can choose the wrong magnetic order, or give one to a crystal that really has none."], "caution": "Some of these results are doubtful; see the notes after them.", "values": {"formation_energy_eV_per_atom": -0.323, "energy_above_hull_meV_per_atom": 145, "cohesive_energy_eV_per_atom": 4.13, "band_gap_eV": 2.14, "gap_is_direct": false, "least_direct_gap_eV": 2.17, "density_g_per_cm3": 1.86, "volume_Å3_per_atom": 9.95, "magnetic_order": "ferromagnetic", "kind_of_order_is_decided_in_this_method": false, "net_moment_μB_per_formula_unit": 3.0, "covalent_groups_of_non_metals_per_formula_unit": {"C6H13N2": 1}, "dimensions_of_bonding": 0, "is_polar": true, "nearest_neighbours_Å": {"N–H": 1.04, "H–C": 1.09, "N–C": 1.48, "N–Co": 2.05, "Co–Cl": 2.23, "H–Cl": 2.23}, "neighbours": {"N1": "1 H at 1.04 Å and 3 C at 1.50 Å", "N2": "3 C (2 at 1.48 and 1 at 1.49 Å) and 1 Co at 2.05 Å", "H1, H2, H3, H4, H6, H7, H8, H9, H10, H11, H12 and H13": "1 C at 1.09 Å", "H5": "1 N at 1.04 Å, facing 1 Cl at 2.23 Å (N–H···Cl 157°)", "Co": "1 N at 2.05 Å and 3 Cl (1 at 2.23 and 2 at 2.24 Å) [CoNCl₃ tetrahedron, angles 104 to 115°]", "C1, C2, C3, C4, C5 and C6": "2 H at 1.09 Å (110° apart), 1 N at 1.48 to 1.50 Å and 1 C at 1.54 Å (N–C–C 108 to 111°)", "Cl1 and Cl2": "1 Co at 2.23 to 2.24 Å", "Cl3": "1 H at 2.23 Å (bonded to another atom) and 1 Co at 2.24 Å"}, "lowest_mixture_of_other_formulas": [{"formula": "NH4Cl", "space_group": "P-43m", "share_of_atoms": 0.48, "formation_energy_eV_per_atom": -0.706, "structure_is_from": "the Materials Project"}, {"formula": "CH4", "space_group": "I-43m", "share_of_atoms": 0.25, "formation_energy_eV_per_atom": -0.258, "structure_is_from": "the Materials Project"}, {"formula": "C", "share_of_atoms": 0.19}, {"formula": "CoCl2", "space_group": "R-3m", "share_of_atoms": 0.06, "formation_energy_eV_per_atom": -1.074, "structure_is_from": "the Materials Project"}, {"formula": "Co", "share_of_atoms": 0.02}], "energy_above_that_mixture_meV_per_atom": 145}, "measured": ["Measured at an unlisted temperature: a = 6.687 Å, b = 12.433 Å, c = 6.930 Å and β = 116.96° (Zhou and Zhu, Acta Crystallographica E, 2012; COD 2234567). The relaxed volume is 3.1% smaller. In the measured cell, the relaxed fractional coordinates put every atom but H within 0.12 Å of its measured place, and every H within 0.26 Å. A measured place of H is often rough, above all where it was found with X-rays, which hardly see H and put it too near the atom that it is bonded to.", "Measured: volume 10.27 Å³/atom (293 K, diffraction)."], "structure": {"cell": {"a": 6.657, "b": 12.333, "c": 6.821, "beta": 117.36}, "sites": [["N", "2a", 0.0175, 0, 0.287], ["N", "2a", 0.233, 0.3386, 0.7565], ["H", "2a", 0.0232, 0.9426, 0.0013], ["H", "2a", 0.0329, 0.7683, 0.5233], ["H", "2a", 0.0447, 0.7486, 0.2701], ["H", "2a", 0.0526, 0.5616, 0.4644], ["H", "2a", 0.1235, 0.0654, 0.3082], ["H", "2a", 0.1867, 0.5424, 0.0436], ["H", "2a", 0.2549, 0.3106, 0.0693], ["H", "2a", 0.2326, 0.9319, 0.5932], ["H", "2a", 0.2583, 0.5925, 0.7398], ["H", "2a", 0.2359, 0.3969, 0.4705], ["H", "2a", 0.2943, 0.8947, 0.374], ["H", "2a", 0.447, 0.4086, 0.0599], ["H", "2a", 0.4615, 0.4444, 0.7224], ["Co", "2a", 0.4428, 0.2096, 0.8001], ["C", "2a", 0.0082, 0.8067, 0.3698], ["C", "2a", 0.1045, 0.4693, 0.9519], ["C", "2a", 0.1488, 0.5298, 0.6309], ["C", "2a", 0.1603, 0.9072, 0.4207], ["C", "2a", 0.2736, 0.3789, 0.9771], ["C", "2a", 0.281, 0.4269, 0.6361], ["Cl", "2a", 0.2084, 0.763, 0.9582], ["Cl", "2a", 0.2969, 0.078, 0.9203], ["Cl", "2a", 0.4345, 0.1668, 0.4767]], "relaxed_in": "r²SCAN+rVV10", "before_relaxation": {"source": "a measured one from the Crystallography Open Database", "space_group": "P2_1", "cell": {"a": 6.687, "b": 12.433, "c": 6.93, "beta": 116.96}, "sites": [["N", "2a", 0.0141, 0, 0.2836], ["N", "2a", 0.2291, 0.3401, 0.7522], ["H", "2a", 0.0015, 0.9478, 0.0004], ["H", "2a", 0.0302, 0.7839, 0.5164], ["H", "2a", 0.0497, 0.757, 0.3043], ["H", "2a", 0.0732, 0.5538, 0.4845], ["H", "2a", 0.107, 0.0538, 0.301], ["H", "2a", 0.1917, 0.5294, 0.0342], ["H", "2a", 0.2286, 0.3168, 0.0409], ["H", "2a", 0.2289, 0.9289, 0.5669], ["H", "2a", 0.2501, 0.586, 0.7205], ["H", "2a", 0.2565, 0.4075, 0.5018], ["H", "2a", 0.2726, 0.894, 0.3709], ["H", "2a", 0.4139, 0.3983, 0.0545], ["H", "2a", 0.4443, 0.4453, 0.7274], ["Co", "2a", 0.434, 0.21, 0.7918], ["C", "2a", 0.008, 0.8124, 0.3778], ["C", "2a", 0.1054, 0.4691, 0.948], ["C", "2a", 0.1515, 0.529, 0.6332], ["C", "2a", 0.1569, 0.9097, 0.4146], ["C", "2a", 0.2593, 0.3763, 0.9676], ["C", "2a", 0.2856, 0.4292, 0.6467], ["Cl", "2a", 0.2241, 0.7612, 0.9698], ["Cl", "2a", 0.2896, 0.0784, 0.908], ["Cl", "2a", 0.417, 0.1722, 0.4679]]}}, "notes_on_the_results": {"notes": ["DFT reaches this structure both by itself and after a learned potential has taken the relaxation's first steps. No distortion of lower symmetry was looked for, except any that an order of spins or orbitals brings, so the crystal may be unstable against one.", "Another state ties with parallel spins, which are shown by convention.", "The lowest orders that were compared lie within 1 meV per magnetic atom of each other, so in this method the crystal would order only below about 10 K, if at all, unless other pairs of spins couple more strongly.", "The strongest bonds, judged by their lengths, form separate CoC₆N₂H₁₃Cl₃ groups, and the shortest contact between those is H–H at 2.11 Å. Between atoms other than H it is N–Cl at 3.21 Å.", "The relaxed crystal is itself among the listed phases, and the Materials Project or the COD lists a sample in its space group.", "The magnetic order is undecided, since the lowest states are too close to rank with confidence.", "The gap depends on the order: in r²SCAN+rVV10 and on the same k-points, another state, with opposed spins and no net moment, has a gap that is 0.06 eV wider.", "The band gap is indirect, from the zone-boundary point k = (0.5, 0, 0) to the zone-boundary point k = (0, 0, 0.5). Both edges of the gap belong to the minority spin. The least direct gap within one spin lies at the zone-boundary point k = (0.5, 0, 0). Here k is in the reciprocal axes of the conventional cell."]}, "run_times": {"relaxation_and_ground_state": ["The learned potential PET-OMat, first guess at the structure, which DFT may not use (50 atoms): 38 s on 4 vCPUs (AMD EPYC).", "r²SCAN+rVV10 single point, 21 runs: from 9 s (50 atoms, 18 k-points, light settings) to 23 s (100 atoms, 8 k-points, spin-polarised, light settings) on 16 vCPUs (AMD EPYC), summing to 5.6 min.", "r²SCAN+rVV10 relaxation, 6 runs (spin-polarised): from 16 s (50 atoms, 20 k-points, 2 steps) to 69 s (100 atoms, 54 k-points, 2 steps) on 16 vCPUs (AMD EPYC), summing to 4.8 min.", "r²SCAN+rVV10 single point with band energies, 2 runs (50 atoms, 108 k-points, spin-polarised): 72 s (bands at 31 k-points) and 91 s (bands at 82 k-points) on 16 vCPUs (AMD EPYC).", "Together these used 3.5 vCPU-hours."]}}